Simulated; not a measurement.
{"formula": "AuBO3", "space_group": "P2_1/c", "property": "relaxed structure and formation energy", "method": {"name": "r²SCAN+rVV10", "program": "our DFT code", "known_error": "On layered crystals in our tests, it missed measured formation enthalpies by 0.08 eV per atom and volumes by 1.9% on average. Its competing phases and elements may have used any of our builds. Put on one zero, their energies agreed within 0.13 meV per atom in nine of ten, but about one magnetic run in fifty ended in another state."}, "notes": ["The values with spin–orbit coupling rest on a further run, with no atom moved. All the others leave it out. In our tests on six compounds, our DFT code and VASP differed by 0.01 eV per atom on average in the coupling's effect on the formation energy.", "The hull is built from a list of measured and predicted phases of these elements, in the same method. Most of those were relaxed by a learned potential and then loosely by DFT, which in a few left the potential's cell as it was.", "In our tests the cohesive energies of 22 transition metals missed by 0.4 eV per atom on average, and a compound carries its elements' errors in proportion.", "A label such as O1 counts that element's sites, in the structure's order.", "The formation energy is relative to fcc Au, α-rhombohedral B and O₂ molecules.", "Our list of phases has no other structure of this formula, so none was compared.", "In our tests on compounds of Rh, Ir, Pd, Pt or Au with oxygen or a halogen, the gap in r²SCAN+rVV10 was typically 30 to 50% narrower than HSE06's, which may itself be too wide."], "structure": {"cell": {"a": 7.875, "b": 4.627, "c": 6.95, "beta": 113.85}, "sites": [["Au", "4e", 0.2476, 0.2491, 0.4046], ["B", "4e", 0.2458, 0.7268, 0.1534], ["O", "4e", 0.134, 0.5941, 0.2318], ["O", "4e", 0.2396, 0.0339, 0.1502], ["O", "4e", 0.3599, 0.5978, 0.0774]], "relaxed_in": "r²SCAN+rVV10", "before_relaxation": {"source": "a calculated one from the Open Quantum Materials Database", "space_group": "P2_1/c", "cell": {"a": 7.377, "b": 4.66, "c": 7.134, "beta": 112.23}, "sites": [["Au", "4e", 0.2493, 0.2497, 0.3972], ["B", "4e", 0.2456, 0.7297, 0.1457], ["O", "4e", 0.1309, 0.5972, 0.2302], ["O", "4e", 0.24, 0.0345, 0.1426], ["O", "4e", 0.3626, 0.6023, 0.0633]]}}, "values": {"formation_energy_eV_per_atom": -1.291, "energy_above_hull_meV_per_atom": 87, "cohesive_energy_eV_per_atom": 5.02, "band_gap_eV": 1.48, "gap_is_direct": false, "least_direct_gap_eV": 1.62, "density_g_per_cm3": 7.33, "volume_Å3_per_atom": 11.58, "magnetic_order": "none", "formation_energy_with_spin_orbit_eV_per_atom": -1.307, "band_gap_with_spin_orbit_eV": 1.49, "least_direct_gap_with_spin_orbit_eV": 1.54, "dimensions_of_bonding": 2, "is_polar": false, "nearest_neighbours_Å": {"B–O": 1.35, "Au–O": 1.98}, "neighbours": {"Au": "5 O (4 at 1.98 to 2.01 and 1 at 2.85 Å) [AuO₄ square; 3 more O at 3.12 to 3.19 Å]", "B": "3 O (1 at 1.35, 1 at 1.36 and 1 at 1.42 Å)", "O1": "1 B at 1.36 Å and 2 Au at 1.98 and 2.85 Å", "O2": "1 B at 1.42 Å and 2 Au at 2.00 and 2.01 Å", "O3": "1 B at 1.35 Å and 1 Au at 1.99 Å (B–O–Au 113°)"}, "shortest_distances_of_other_pairs_Å": {"Au–B": 2.8, "Au–Au": 3.48}, "lowest_mixture_of_other_formulas": [{"formula": "Au2O3", "space_group": "Fdd2", "share_of_atoms": 0.5, "formation_energy_eV_per_atom": -0.173, "structure_is_from": "the Materials Project"}, {"formula": "B2O3", "space_group": "Cmc2_1", "share_of_atoms": 0.5, "formation_energy_eV_per_atom": -2.582, "structure_is_from": "the Materials Project"}], "energy_above_that_mixture_meV_per_atom": 87}, "notes_on_the_results": {"notes": ["DFT reaches this structure both by itself and after a learned potential has taken the relaxation's first steps. No distortion of lower symmetry was looked for, except any that an order of spins or orbitals brings, so the crystal may be unstable against one.", "Through its 5 O, Au shares corners with 4 Au (Au–O–Au 120 to 124°) and 5 B. Through its 3 O, B shares corners with 5 Au.", "The strongest bonds, judged by their lengths, form layers, and the shortest contact between those is Au–O at 2.85 Å.", "No moments survive from a start with parallel spins.", "The band gap is indirect, from a point near k = (0.52, 0.43, −0.33) to a point near k = (0.5, 0.46, 0). The least direct gap lies at a point near k = (0.42, 0.46, −0.03). Here k is in the reciprocal axes of the conventional cell."]}, "run_times": {"relaxation_and_ground_state": ["The learned potential PET-MAD, first guess at the structure, which DFT may not use (20 atoms): 15 s on 4 vCPUs (Intel Xeon).", "Our DFT code, r²SCAN+rVV10 single point, 2 runs (20 atoms, spin-polarised): 7 s (40 k-points) and 8 s (48 k-points) on 16 vCPUs (AMD EPYC).", "Our DFT code, r²SCAN+rVV10 single point (20 atoms, 32 k-points): 10 s on 4 vCPUs (AMD EPYC).", "Our DFT code, r²SCAN+rVV10 relaxation, 4 runs (20 atoms): from 4 s (32 k-points, 2 steps) to 11 s (168 k-points, 2 steps) on 16 vCPUs (AMD EPYC), summing to 34 s.", "Our DFT code, r²SCAN+rVV10 single point with band energies, 3 runs (20 atoms, 40 k-points): from 7 s (bands at 110 k-points) to 9 s (bands at 61 k-points) on 16 vCPUs (AMD EPYC), summing to 25 s.", "Our DFT code, r²SCAN+rVV10+SOC single point with band energies (20 atoms, 32 k-points, bands at 15 k-points): 12 s on 16 vCPUs (AMD EPYC).", "Together these used 25 vCPU-minutes."]}}